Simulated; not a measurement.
{"formula": "Li2Cu2O(SO4)2", "space_group": "P4_2", "property": "relaxed structure and formation energy", "method": {"name": "r²SCAN", "program": "dft", "known_error": "On oxides and halides in our tests, it missed measured formation enthalpies by 0.07 eV per atom and volumes by 1% on average. Its competing phases and elements may have used any of our builds. Put on one zero, their energies agreed within 0.13 meV per atom in nine of ten, but about one magnetic run in fifty ended in another state."}, "notes": ["A learned potential took the relaxation's first steps, and DFT finished it. No distortion of lower symmetry was looked for, except any that an order of spins or orbitals brings, so the crystal may be unstable against one.", "The hull is built from a list of measured and predicted phases of these elements, in the same method. Most of those were relaxed by a learned potential and then loosely by DFT, which in a few left the potential's cell as it was.", "In our tests the cohesive energies of 22 transition metals missed by 0.4 eV per atom on average, and a compound carries its elements' errors in proportion.", "A label such as Li1 counts that element's sites, in the structure's order.", "The formation energy is relative to bcc Li, fcc Cu, orthorhombic S₈ and O₂ molecules.", "Its gap is called direct or indirect in the zone of the magnetic cell, which is twice as large as the crystal's primitive cell and folds its bands.", "r²SCAN can choose the wrong magnetic order, or give one to a crystal that really has none."], "caution": "Some of these results are doubtful; see the notes after them.", "structure": {"cell": {"a": 8.313, "c": 5.072}, "sites": [["Li", "2a", 0, 0, 0], ["Li", "2c", 0, 0.5, 0.2257], ["Cu", "4d", 0.338, 0.4348, 0.2338], ["S", "4d", 0.18, 0.2741, 0.7377], ["O", "2b", 0.5, 0.5, 0.4856], ["O", "4d", 0.0398, 0.1658, 0.7507], ["O", "4d", 0.1698, 0.3657, 0.4855], ["O", "4d", 0.17, 0.3905, 0.9613], ["O", "4d", 0.1846, 0.669, 0.2521]], "relaxed_in": "r²SCAN", "before_relaxation": {"source": "a calculated one from the Materials Cloud three-dimensional crystals database, as copied in the data set Massive Atomic Diversity", "space_group": "P4_2/m", "cell": {"a": 8.338, "c": 5.069}, "sites": [["Li", "2c", 0, 0.5, 0], ["Li", "2e", 0, 0, 0.25], ["Cu", "4j", 0.3368, 0.4369, 0], ["S", "4j", 0.2741, 0.8193, 0], ["O", "2f", 0.5, 0.5, 0.25], ["O", "4j", 0.165, 0.9597, 0], ["O", "4j", 0.1842, 0.6678, 0], ["O", "8k", 0.1699, 0.3793, 0.2603]]}}, "values": {"formation_energy_eV_per_atom": -1.541, "energy_above_hull_meV_per_atom": 3, "cohesive_energy_eV_per_atom": 4.37, "band_gap_eV": 1.22, "gap_is_direct": false, "least_direct_gap_eV": 1.25, "density_g_per_cm3": 3.31, "volume_Å3_per_atom": 11.68, "magnetic_order": "antiferromagnetic", "kind_of_order_is_decided_in_this_method": true, "net_moment_μB_per_formula_unit": 0.0, "dimensions_of_bonding": 3, "is_polar": true, "nearest_neighbours_Å": {"S–O": 1.46, "Li–O": 1.9, "Cu–O": 1.92}, "neighbours": {"Li1": "4 O at 1.90 Å [LiO₄ tetrahedron, angles 96 to 116°]", "Li2": "6 O (2 at 2.08, 2 at 2.15 and 2 at 2.23 Å) [LiO₆ octahedron, angles 75 to 108°]", "Cu": "5 O (4 at 1.92 to 2.00 and 1 at 2.33 Å) [distorted CuO₅ square pyramid]", "S": "4 O (1 at 1.46, 1 at 1.47 and 2 at 1.49 Å)", "O1": "4 Cu (2 at 1.92 and 2 at 1.93 Å)", "O2": "1 S at 1.47 Å and 2 Li at 1.90 Å", "O3 and O4": "1 S at 1.49 Å, 1 Cu at 1.98 to 2.00 Å and 1 Li at 2.15 to 2.23 Å", "O5": "1 S at 1.46 Å, 1 Li at 2.08 Å and 1 Cu at 2.33 Å"}, "shortest_distances_of_other_pairs_Å": {"Li–Li": 2.54, "Li–Cu": 2.86, "Cu–Cu": 2.9}, "lowest_mixture_of_other_formulas": [{"formula": "Li2SO4", "space_group": "P2_1/c", "share_of_atoms": 0.467, "formation_energy_eV_per_atom": -2.043, "structure_is_from": "the Materials Project"}, {"formula": "CuSO4", "space_group": "Pnma", "share_of_atoms": 0.4, "formation_energy_eV_per_atom": -1.219, "structure_is_from": "the Materials Project"}, {"formula": "CuO", "space_group": "C2/c", "share_of_atoms": 0.133, "formation_energy_eV_per_atom": -0.771, "structure_is_from": "the Materials Project"}], "energy_above_that_mixture_meV_per_atom": 3}, "notes_on_the_results": {"notes": ["The crystal's relaxation began in space group P4_2/m with 30 atoms in the primitive cell, and didn't keep that symmetry.", "Through its 4 O, Li1 shares edges with 2 Li, and corners with 4 S. Through its 6 O, Li2 shares faces with 2 Cu, and corners with 6 S. Through its 5 O, Cu shares a face with 1 Li, an edge with 1 Cu, and corners with 4 Cu (Cu–O–Cu 116°) and 3 S. Through its 4 O, S shares corners with 5 Li and 3 Cu.", "Another structure of this formula, one from OQMD in space group P4_2/m, lies 1 meV per atom above the crystal, which counts as a tie, and has nearly the same volume.", "A non-collinear magnetic order, of which none was calculated, is likely to be lower.", "Without a U, the gap in r²SCAN of a compound with moments on an open d shell can be several times too narrow."]}, "run_times": {"relaxation_and_ground_state": ["The learned potential PET-MAD, first guess at the structure, which DFT may not use (30 atoms): 14 s on 4 vCPUs (AMD EPYC).", "r²SCAN single point, 2 runs (30 atoms): 11 s (54 k-points, light settings) and 16 s (24 k-points, spin-polarised) on 4 vCPUs (AMD EPYC).", "r²SCAN single point, 15 runs (spin-polarised): from 8 s (30 atoms, 54 k-points, light settings) to 46 s (60 atoms, 36 k-points, light settings) on 16 vCPUs, summing to 5.0 min.", "r²SCAN relaxation, 3 runs (spin-polarised): from 23 s (30 atoms, 54 k-points, 8 steps) to 51 s (60 atoms, 3×3×3 k-mesh, 9 steps) on 16 vCPUs (AMD EPYC), summing to 1.9 min.", "r²SCAN single point with band energies, 2 runs (60 atoms, 64 k-points, spin-polarised): 95 s (bands at 29 k-points) and 99 s (bands at 25 k-points) on 16 vCPUs (AMD EPYC).", "Together these used 2.8 vCPU-hours."]}}